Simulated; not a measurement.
{"formula": "GdGa0.625Sc0.375O3", "space_group": "Pnma", "property": "random alloy", "of": {"alloy": "GdGa1-xScxO3", "x": 0.375}, "method": {"name": "r²SCAN on a special quasirandom cell of 80 atoms, at 0 K and without the entropy of mixing; the gap is HSE06's without spin–orbit coupling, from that cell's highest filled level to its lowest empty one", "program": "The DFT code, and icet 4.0 for the arrangement", "known_error": "In our tests on 19 crystals other than halides to which it gave over 6 eV, HSE06 missed the measured gap, mostly an edge of absorption, by 0.65 eV on average, and was usually too narrow."}, "notes": ["The gap is that of one small arrangement, whose outermost levels may lie on a few atoms, so it can differ in a larger cell.", "r²SCAN can choose the wrong magnetic order for an end member, or give one to a crystal that really has none.", "The distances are means over each shared site's 6 nearest atoms."], "structure": {"cell": {"a": 5.63, "b": 7.735, "c": 5.378}, "sites": [["Gd", "4c", 0.0617, 0.25, 0.4834], [{"Ga": 0.625, "Sc": 0.375}, "4a", 0, 0, 0], ["O", "4c", 0.4635, 0.25, 0.6063], ["O", "8d", 0.1984, 0.5553, 0.6972]], "relaxed_in": "r²SCAN", "starting_structure": "one between the relaxed GdGaO3 and GdScO3, both begun in the structure of GdGaO3, which is a calculated one from the Materials Project"}, "values": {"band_gap_eV": 6.11, "mixing_energy_meV_per_atom": 6.9, "interaction_parameter_eV_per_shared_site": 0.146, "formation_energy_eV_per_atom": -3.255, "net_spin_moment_μB_per_atom": 0.0, "mean_sizes_of_spin_moments_in_atomic_spheres_μB": {"Gd": 6.86}, "density_g_per_cm3": 7.54, "volume_Å3_per_atom": 11.71, "volume_above_vegards_law_percent": 0.1, "mean_nearest_neighbour_distances_Å": {"Ga–O": 2.0, "Sc–O": 2.08}}, "ground_state": {"method": "r²SCAN", "program": "dft", "energy_above_hull_meV_per_atom": 22}, "notes_on_the_results": {"notes": ["Among measured and predicted phases the hull is of Gd3Ga5O12 (Ia-3d), GdScO3 (Pnma) and Gd3GaO6 (Cmc2_1), and lies 15 meV per atom below the end members in this structure, from which the mixing energy is taken.", "The cell's spins were started in the antiferromagnetic order that was found for GdGaO3. No other start was tried, so a lower state may exist, and a real alloy's spins may be disordered. The mixing energy is taken from each end member's own lowest state, which for GdScO3 is antiferromagnetic.", "The structure is the supercell's average, in GdGaO3's symmetry, and the atoms lie up to 0.11 Å from its sites. A learned potential took the relaxation's first steps, and DFT finished it.", "The formation energy is relative to ferromagnetic hcp Gd, α-Ga, hcp Sc (ferromagnetic in r²SCAN, unlike the real metal; the moments lower that metal by about 40 meV per Sc atom) and O₂ molecules."]}, "run_times": {"this_property": ["r²SCAN single point, 15 runs (spin-polarised): from 9 s (20 atoms, 36 k-points, light settings) to 2.1 min (20 atoms, 200 k-points) on 4 vCPUs, summing to 7.1 min.", "r²SCAN single point, 7 runs (40 atoms, spin-polarised, light settings): from 11 s (3×3×3 k-mesh) to 15 s (24 k-points) on 16 vCPUs (AMD EPYC), summing to 88 s.", "r²SCAN single point (40 atoms, 18 k-points, spin-polarised, light settings): 3 s on one H100 GPU.", "r²SCAN relaxation (20 atoms, 36 k-points, spin-polarised, 5 steps): 40 s on 4 vCPUs (Intel Xeon Platinum 8488C).", "r²SCAN single point with band energies (20 atoms, 200 k-points, bands at 73 k-points, spin-polarised): 4 s on one H100 GPU.", "r²SCAN single point with band energies (20 atoms, 200 k-points, bands at 15 k-points, spin-polarised): 54 s on 4 vCPUs (AMD EPYC 9R45).", "The learned potential PET-OMat, first guess at the structure, which DFT may not use (20 atoms): 7 s on 4 vCPUs (Intel Xeon).", "r²SCAN single point, 12 runs (20 atoms, spin-polarised): from 12 s to 27 s (both of those: 36 k-points, light settings) on 4 vCPUs, summing to 4.1 min.", "r²SCAN single point, 13 runs (spin-polarised): from 13 s (40 atoms, 3×3×3 k-mesh, light settings) to 3.0 min (80 atoms, 48 k-points) on 16 vCPUs (Intel Xeon), summing to 7.0 min.", "r²SCAN relaxation, 3 runs (spin-polarised): from 9 s (20 atoms, 36 k-points, 6 steps) to 1.9 min (80 atoms, 12 k-points, 5 steps) on 16 vCPUs (Intel Xeon), summing to 2.3 min.", "r²SCAN single point with band energies, 4 runs (spin-polarised): from 23 s (20 atoms, 150 k-points, bands at 4 k-points) to 7.5 min (80 atoms, 48 k-points, bands at 15 k-points) on 16 vCPUs (Intel Xeon), summing to 15 min.", "The learned potential PET-OMat, relaxations of the shaken end members, with the choice of their supercell (80 atoms): 39 s on 4 vCPUs (AMD EPYC).", "icet and the learned potential PET-OMat, search for a special quasirandom structure, and its relaxation to start DFT from (80 atoms): 30 s on 4 vCPUs (AMD EPYC).", "HSE06 single point with band energies (80 atoms, 8 k-points, bands at 3 k-points, spin-polarised): 5.1 min on 32 vCPUs (Intel Xeon).", "Together these used 10 vCPU-hours and 7 s of an H100.", "Its runs, timed or not, include those on its pure end members."]}}